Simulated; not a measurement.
{"material": "amorphous SiO₂/largely crystalline HfO₂ with an oxide layer of 75% Sn and 25% Sr", "family": "dipole layers between amorphous silica and largely crystalline hafnia", "design": {"dopant": "Sr", "codopant": "Sn", "share": 75}, "added_cations_1e14_per_cm2": {"Sn": 5.44, "Sr": 1.81}, "method": "Learned potentials made this structure. NEP89 quenched the two films, and PET-MAD relaxed them, and then, with every mass set to 25 u, melted the middle of the stack at 5000 K, held it at 3200 K for 4.5 ps, cooled it to 1400 K in 9 ps and then to 100 K, and relaxed it. r²SCAN at 500 eV (PAW, Γ point, dipole correction) then relaxed it for up to 12 steps, towards 0.12 eV/Å. Atoms tagged 0 stayed where the potentials put them, and those tagged 2 moved as one body. The undoped stacks' and crystalline oxides' values were calculated beforehand in the DFT code, with the same PAW files. A threshold shift is the vacuum step of a blank, which is the same stack with a layer of HfO₂, less this stack's.", "check_against_measurements": "This method missed its check: for six elements, differences between mean shifts were 0.32 V off, where 0.25 was allowed and predicting no change gives 0.44. That supports a large change's direction, and not its size. The other quantities are unchecked. No measured shift was compared for Sn. Measured with Sr alone, in other stacks: the most negative of five caps of unknown dose (Kirsch et al., Applied Physics Letters, 2008), whose shifts were 0.25 to 0.6 V in size (Sivasubramani et al., VLSI Symposium 2007).", "limits": "There is no silicon channel, gate metal or fixed charge, and the layer was put at the interface by hand. The potentials have no explicit long-range electrostatics. PET-MAD's energies favour large dipoles more than r²SCAN's do, so it probably exaggerates differences between layers. The slab's free faces can set its gap. The melt's height is fixed by an assumed volume for each oxide, which the added thickness mostly repeats.", "note": "This is one small glass. Its step scatters from glass to glass by 0.6 to 1.2 V, depending on the layer, so only the mean of many is a prediction. A state's shares are as the DFT code divides it among the atoms, and another division would give other shares.", "zero_of_the_shifts": "The blank only adds HfO₂ to HfO₂, which should shift nothing, yet its vacuum step lies 0.26 ± 0.05 V from that of the stack with no layer, for an unknown cause. So the zero of these shifts is unsure by about that much, and those from the blank were mostly more negative than the measured ones.", "threshold_shift_of_all_cells_V": {"mean": -0.288, "standard_error": 0.073, "cells": 123, "mean_from_the_stack_with_no_layer": -0.022}, "r2SCAN": {"vacuum_step_hafnia_less_silica_eV": -0.937, "slab_gap_eV": 3.272, "highest_filled_state_shares": {"O": 0.95, "Si": 0.02, "Hf": 0.02, "Sr": 0.0, "Sn": 0.01}, "lowest_empty_state_shares": {"O": 0.58, "Si": 0.03, "Hf": 0.05, "Sr": 0.01, "Sn": 0.34}, "threshold_shift_V": -0.917, "largest_force_left_eV_per_angstrom": 0.081, "dopants": {"Sn": {"effective_coordination_number": 4.9, "oxygen_bond_angstrom": 2.018, "share_of_its_oxygens_on_Si": 0.2, "share_of_its_oxygens_on_Hf": 0.8}, "Sr": {"effective_coordination_number": 5.89, "oxygen_bond_angstrom": 2.562, "share_of_its_oxygens_on_Si": 0.31, "share_of_its_oxygens_on_Hf": 0.77}}, "Si_O_Si_bridges": 42, "oxygens_on_one_Si": 11, "O_O_bonds": 0}, "structure_from_the_learned_potentials": {"cell_angstrom": [10.5, 10.5, 29.0], "elements": "O O O O O O O O O O Si O O Si O Si O Si Si Si O O Si O Si Si O O O O O O O O O Si Si Si Si O O O O Si Si Si Si O O O O O O Si O Si Si Si O Si Si O O O Si O O O O O O O Hf O O Hf O O O Hf Hf O Hf O Hf Hf Hf Hf O Hf O O Hf O O O Hf Hf Hf O O O O O O O O O O O O Hf Hf O Hf Hf O O O Hf O O Hf O O O O O Hf O O O O O O Hf O O Hf O O O O Hf O O Sr Sr O Sn O O O O O Sn O Sn O Sn Sn O Sn O O O", "tags": "0000001010011001100101110011100000010111111100110101001010111010101111111112112222111122112121221122222111122212112212111111212121221221221122221111111111111111111111", "positions_angstrom": [[5.554, 1.892, 6.117], [6.562, 4.452, 5.609], [10.26, 9.547, 7.554], [0.335, 1.472, 8.673], [4.855, 10.169, 7.481], [3.696, 0.195, 5.141], [9.826, 4.136, 11.265], [0.95, 10.071, 5.227], [3.127, 10.269, 11.469], [6.982, 8.707, 7.582], [5.445, 3.518, 6.411], [5.872, 4.381, 14.542], [5.047, 9.023, 12.444], [2.313, 3.588, 6.045], [0.058, 5.784, 7.82], [3.615, 6.959, 9.414], [3.651, 5.515, 13.945], [0.138, 5.9, 6.205], [1.889, 1.726, 8.277], [5.257, 5.822, 14.09], [4.656, 7.613, 8.386], [2.152, 6.907, 8.731], [3.499, 8.801, 12.005], [7.884, 3.554, 9.509], [2.177, 0.62, 5.601], [10.296, 10.442, 8.883], [7.43, 3.609, 12.152], [1.144, 1.057, 12.373], [9.02, 1.705, 11.273], [8.821, 9.131, 5.524], [3.919, 3.954, 5.953], [5.776, 3.847, 8.001], [0.394, 7.495, 5.855], [2.238, 0.575, 7.209], [6.264, 9.827, 5.341], [6.182, 9.277, 11.319], [7.304, 8.705, 5.969], [1.014, 0.666, 13.992], [0.903, 5.966, 9.16], [2.491, 8.231, 13.094], [8.841, 10.326, 9.571], [6.704, 5.679, 10.119], [3.514, 7.753, 10.78], [2.984, 4.39, 10.571], [7.601, 5.665, 6.051], [6.919, 4.729, 8.805], [8.641, 0.128, 11.176], [7.096, 7.976, 11.148], [7.612, 5.646, 7.673], [3.996, 5.412, 9.852], [9.173, 5.46, 5.604], [9.492, 9.52, 11.983], [2.057, 3.175, 7.592], [10.387, 9.056, 6.012], [0.91, 10.041, 10.054], [5.102, 0.3, 5.997], [7.088, 6.418, 11.536], [5.566, 8.991, 8.347], [1.572, 4.609, 9.855], [1.843, 0.559, 10.942], [8.506, 3.224, 11.002], [7.103, 7.134, 5.514], [5.948, 6.13, 12.629], [1.957, 2.213, 5.178], [10.109, 5.672, 11.672], [1.336, 4.87, 5.695], [5.593, 9.565, 9.835], [8.644, 6.293, 12.163], [3.355, 3.505, 11.755], [10.421, 6.526, 10.295], [2.493, 1.637, 9.811], [7.094, 0.05, 11.658], [6.461, 0.996, 16.205], [1.102, 9.827, 16.816], [8.266, 7.134, 20.143], [1.268, 7.273, 22.327], [8.075, 6.621, 16.543], [3.332, 4.488, 18.375], [8.267, 5.907, 23.803], [10.018, 4.608, 23.432], [4.77, 2.024, 22.33], [4.77, 5.904, 23.799], [9.889, 5.74, 19.652], [6.41, 1.577, 18.243], [9.807, 0.52, 16.489], [2.027, 6.687, 14.258], [6.516, 9.856, 23.429], [6.52, 4.611, 23.43], [6.262, 4.28, 18.466], [6.902, 8.092, 15.981], [6.516, 8.384, 22.037], [8.203, 4.588, 19.978], [1.267, 2.022, 22.331], [1.068, 7.027, 20.247], [1.266, 8.713, 23.852], [8.265, 0.655, 23.806], [1.329, 3.497, 17.863], [10.328, 0.757, 19.739], [10.015, 9.858, 23.43], [3.018, 3.133, 22.046], [10.018, 3.134, 22.044], [8.264, 8.713, 23.849], [4.771, 3.464, 23.856], [7.677, 8.297, 14.171], [1.411, 9.836, 19.774], [4.723, 6.666, 20.115], [4.818, 2.247, 16.317], [4.764, 0.654, 23.802], [10.018, 8.384, 22.04], [3.017, 8.385, 22.04], [2.76, 2.005, 18.071], [8.267, 7.272, 22.325], [4.666, 2.879, 18.208], [2.723, 7.829, 15.705], [4.766, 7.272, 22.325], [3.019, 4.608, 23.432], [1.409, 1.846, 20.285], [1.268, 5.903, 23.8], [4.649, 9.675, 20.135], [6.686, 5.959, 19.642], [10.385, 6.853, 17.954], [1.085, 4.54, 19.594], [2.718, 5.816, 19.744], [5.271, 9.778, 15.936], [8.268, 3.465, 23.856], [8.498, 1.75, 20.037], [10.015, 5.855, 21.844], [7.976, 9.986, 16.341], [8.268, 2.021, 22.332], [4.513, 2.044, 20.113], [1.267, 3.462, 23.859], [3.01, 0.606, 21.845], [5.49, 6.97, 15.164], [3.018, 5.857, 21.846], [10.013, 0.606, 21.847], [3.089, 0.623, 19.687], [4.767, 8.712, 23.853], [6.515, 0.606, 21.846], [8.001, 3.026, 18.496], [6.239, 7.732, 18.197], [1.264, 0.653, 23.804], [6.519, 5.856, 21.842], [6.52, 3.135, 22.042], [3.016, 9.859, 23.43], [0.822, 5.913, 12.675], [9.134, 4.444, 14.724], [4.099, 2.702, 13.974], [7.066, 10.06, 19.678], [0.051, 9.887, 14.393], [4.435, 8.334, 18.733], [9.575, 4.372, 17.911], [0.001, 1.838, 17.993], [9.607, 9.826, 18.515], [2.605, 0.475, 14.48], [6.717, 1.748, 14.364], [9.778, 5.649, 16.219], [8.302, 2.074, 16.643], [7.599, 3.478, 14.135], [2.722, 7.391, 18.433], [9.488, 8.388, 13.612], [3.12, 9.719, 15.968], [3.543, 9.96, 17.908], [0.874, 8.522, 18.361], [1.161, 4.77, 16.295], [0.31, 1.675, 15.053], [10.493, 7.114, 14.845]]}, "structure_after_r2SCAN": {"cell_angstrom": [10.5, 10.5, 29.0], "elements": "O O O O O O O O O O Si O O Si O Si O Si Si Si O O Si O Si Si O O O O O O O O O Si Si Si Si O O O O Si Si Si Si O O O O O O Si O Si Si Si O Si Si O O O Si O O O O O O O Hf O O Hf O O O Hf Hf O Hf O Hf Hf Hf Hf O Hf O O Hf O O O Hf Hf Hf O O O O O O O O O O O O Hf Hf O Hf Hf O O O Hf O O Hf O O O O O Hf O O O O O O Hf O O Hf O O O O Hf O O Sr Sr O Sn O O O O O Sn O Sn O Sn Sn O Sn O O O", "tags": "0000001010011001100101110011100000010111111100110101001010111010101111111112112222111122112121221122222111122212112212111111212121221221221122221111111111111111111111", "positions_angstrom": [[5.554, 1.892, 6.117], [6.562, 4.452, 5.609], [10.26, 9.547, 7.554], [0.335, 1.472, 8.673], [4.855, 10.169, 7.481], [3.696, 0.195, 5.141], [9.832, 4.19, 11.253], [0.95, 10.071, 5.227], [3.084, 10.219, 11.409], [6.982, 8.707, 7.582], [5.445, 3.518, 6.411], [5.904, 4.568, 14.606], [5.0, 9.049, 12.432], [2.313, 3.588, 6.045], [0.058, 5.784, 7.82], [3.597, 6.975, 9.385], [3.643, 5.58, 13.895], [0.138, 5.9, 6.205], [1.889, 1.726, 8.277], [5.24, 5.936, 14.046], [4.656, 7.613, 8.386], [2.118, 6.994, 8.735], [3.45, 8.764, 11.99], [7.886, 3.582, 9.515], [2.177, 0.62, 5.601], [10.296, 10.442, 8.883], [7.442, 3.749, 12.172], [1.099, 1.231, 12.126], [8.954, 1.775, 11.28], [8.821, 9.131, 5.524], [3.919, 3.954, 5.953], [5.776, 3.847, 8.001], [0.394, 7.495, 5.855], [2.238, 0.575, 7.209], [6.264, 9.827, 5.341], [6.133, 9.3, 11.306], [7.304, 8.705, 5.969], [0.924, 0.994, 13.744], [0.887, 6.028, 9.157], [2.399, 8.25, 13.052], [8.8, 10.442, 9.485], [6.674, 5.698, 10.092], [3.555, 7.657, 10.813], [2.997, 4.394, 10.396], [7.601, 5.665, 6.051], [6.919, 4.729, 8.805], [8.571, 0.224, 11.079], [7.048, 8.01, 11.09], [7.612, 5.646, 7.673], [3.99, 5.4, 9.656], [9.173, 5.46, 5.604], [9.5, 9.583, 11.754], [2.057, 3.175, 7.592], [10.387, 9.056, 6.012], [0.93, 9.999, 9.985], [5.102, 0.3, 5.997], [7.072, 6.453, 11.492], [5.566, 8.991, 8.347], [1.548, 4.648, 9.802], [1.86, 0.548, 10.838], [8.487, 3.309, 11.025], [7.103, 7.134, 5.514], [5.92, 6.182, 12.578], [1.957, 2.213, 5.178], [10.09, 5.724, 11.688], [1.336, 4.87, 5.695], [5.549, 9.598, 9.823], [8.626, 6.384, 12.086], [3.413, 3.485, 11.537], [10.446, 6.581, 10.317], [2.563, 1.596, 9.745], [7.06, 0.074, 11.626], [6.275, 1.25, 15.878], [0.949, 10.096, 16.464], [8.166, 7.614, 19.73], [1.139, 7.798, 21.896], [7.853, 6.914, 16.579], [3.229, 4.956, 17.956], [8.139, 6.432, 23.372], [9.889, 5.133, 23.001], [4.642, 2.548, 21.899], [4.642, 6.429, 23.368], [9.766, 6.178, 19.275], [6.37, 2.018, 17.855], [9.735, 0.815, 16.126], [1.956, 6.648, 14.302], [6.387, 10.381, 22.998], [6.392, 5.136, 22.999], [6.123, 4.727, 18.037], [6.754, 8.403, 15.758], [6.388, 8.909, 21.606], [8.063, 5.066, 19.507], [1.138, 2.547, 21.9], [0.92, 7.544, 19.825], [1.138, 9.238, 23.421], [8.137, 1.18, 23.376], [1.206, 3.95, 17.478], [10.196, 1.258, 19.33], [9.887, 10.383, 22.999], [2.89, 3.658, 21.615], [9.89, 3.659, 21.613], [8.136, 9.238, 23.418], [4.643, 3.989, 23.426], [7.663, 8.483, 14.024], [1.296, 10.353, 19.397], [4.625, 7.148, 19.682], [4.637, 2.458, 16.016], [4.636, 1.179, 23.371], [9.889, 8.908, 21.609], [2.889, 8.91, 21.609], [2.607, 2.484, 17.675], [8.139, 7.797, 21.894], [4.556, 3.34, 17.792], [2.698, 7.991, 15.575], [4.638, 7.797, 21.894], [2.89, 5.133, 23.001], [1.259, 2.375, 19.843], [1.14, 6.428, 23.369], [4.525, 10.207, 19.759], [6.592, 6.484, 19.129], [10.275, 7.264, 17.591], [0.996, 5.034, 19.198], [2.624, 6.28, 19.323], [5.158, 9.985, 15.638], [8.14, 3.99, 23.426], [8.387, 2.276, 19.623], [9.886, 6.38, 21.414], [7.874, 10.374, 16.08], [8.139, 2.546, 21.901], [4.393, 2.549, 19.674], [1.139, 3.986, 23.429], [2.882, 1.131, 21.414], [5.412, 7.176, 15.031], [2.889, 6.382, 21.415], [9.885, 1.13, 21.416], [2.951, 1.122, 19.271], [4.639, 9.237, 23.422], [6.386, 1.131, 21.415], [7.859, 3.504, 18.069], [6.13, 8.306, 17.898], [1.136, 1.178, 23.373], [6.391, 6.381, 21.411], [6.392, 3.66, 21.612], [2.888, 10.384, 22.999], [0.784, 5.931, 12.72], [8.985, 4.933, 14.466], [4.165, 2.878, 13.679], [6.962, 10.531, 19.303], [-0.195, 10.33, 14.16], [4.301, 8.851, 18.388], [9.559, 4.728, 17.541], [-0.171, 2.241, 17.538], [9.488, 10.241, 18.199], [2.491, 0.694, 14.212], [6.503, 1.924, 14.048], [9.585, 6.084, 15.944], [8.082, 2.622, 16.05], [7.608, 3.604, 14.184], [2.598, 7.903, 18.124], [9.462, 8.64, 13.434], [2.986, 9.902, 15.628], [3.412, 10.444, 17.511], [0.718, 8.932, 18.109], [1.124, 5.29, 15.899], [0.287, 2.078, 14.761], [10.436, 7.498, 14.692]]}, "run_times": ["melt and quench of 2 cells with the learned potential PET-MAD, 64 runs (166 atoms): 2,169 to 5,450 s each on 4 vCPUs (AMD EPYC, Intel Xeon).", "r²SCAN relaxation, 127 runs (166 atoms): 110 to 1,096 s each on 16 vCPUs (AMD EPYC, Intel Xeon).", "HSE06 single point, 4 runs (166 atoms): 696 to 1,161 s each on 16 vCPUs (Intel Xeon)."]}